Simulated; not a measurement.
{"formula": "C13H14O2", "space_group": "P2_1", "property": "relaxed structure and formation energy", "method": {"name": "r²SCAN+rVV10", "program": "dft", "known_error": "On molecular and organic crystals with hydrogen in our tests, none with a Hubbard U, it put 14 formation energies 0.1 eV per atom below their measured enthalpies, and made volumes 5% too small, on average. Its competing phases and elements may have used any of our builds. Put on one zero, their energies agreed within 0.13 meV per atom in nine of ten, but about one magnetic run in fifty ended in another state."}, "notes": ["The hull is built from a list of measured and predicted phases of these elements, in the same method. Most of those were relaxed by a learned potential and then loosely by DFT, which in a few left the potential's cell as it was.", "The formation energy leaves out zero-point energy, which matters with so much hydrogen.", "The cohesive energy is relative to free atoms, and not to free molecules.", "An organic compound can lie far above the hull and still keep, since its bonds change only over high barriers.", "The groups are judged by their atoms' distances, and leave out bonds to metals.", "A label such as C1 counts that element's sites, in the structure's order.", "The formation energy is relative to graphite, H₂ molecules and O₂ molecules.", "Our list of phases has no other structure of this formula, so none was compared.", "In a crystal of molecules, the gap in r²SCAN+rVV10 was typically 35 to 45% narrower than by G₀W₀ in our tests."], "caution": "Some of these results are doubtful; see the notes after them.", "values": {"formation_energy_eV_per_atom": -0.186, "energy_above_hull_meV_per_atom": 146, "cohesive_energy_eV_per_atom": 4.97, "band_gap_eV": 3.01, "gap_is_direct": true, "least_direct_gap_eV": 3.01, "density_g_per_cm3": 1.35, "volume_Å3_per_atom": 8.61, "magnetic_order": "none", "covalent_groups_of_non_metals_per_formula_unit": {"C13H14O2": 1}, "dimensions_of_bonding": 0, "is_polar": true, "nearest_neighbours_Å": {"C–H": 1.08, "C–O": 1.22, "C–C": 1.37}, "neighbours": {"C1, C9 and C11": "3 H at 1.09 Å and 1 C at 1.50 to 1.53 Å", "C2": "2 O at 1.22 and 1.37 Å and 1 C at 1.45 Å", "C3, C5, C6 and C8": "1 H at 1.08 Å and 2 C at 1.38 to 1.41 Å (C–C–C 119 to 121°)", "C4, C7 and C12": "3 C at 1.37 to 1.51 Å", "C10": "1 H at 1.09 Å and 3 C (1 at 1.51 and 2 at 1.53 Å)", "C13": "1 O at 1.36 Å and 2 C at 1.39 and 1.40 Å", "H1, H2, H3, H4, H5, H6, H7, H8, H9, H10, H11, H12, H13 and H14": "1 C at 1.08 to 1.09 Å", "O1": "1 C at 1.22 Å", "O2": "2 C at 1.36 and 1.37 Å (122° apart)"}, "lowest_mixture_of_other_formulas": [{"formula": "CH4", "space_group": "I-43m", "share_of_atoms": 0.431, "formation_energy_eV_per_atom": -0.258, "structure_is_from": "the Materials Project"}, {"formula": "C", "share_of_atoms": 0.362}, {"formula": "H2O", "space_group": "R-3", "share_of_atoms": 0.207, "formation_energy_eV_per_atom": -1.067, "structure_is_from": "the Materials Project"}], "energy_above_that_mixture_meV_per_atom": 146}, "structure": {"cell": {"a": 6.063, "b": 11.399, "c": 7.555, "beta": 106.97}, "sites": [["C", "2a", 0.035, 0, 0.3541], ["C", "2a", 0.1105, 0.3487, 0.4687], ["C", "2a", 0.1231, 0.7049, 0.1341], ["C", "2a", 0.1529, 0.4159, 0.6387], ["C", "2a", 0.1685, 0.6489, 0.3053], ["C", "2a", 0.2758, 0.7862, 0.1016], ["C", "2a", 0.3512, 0.4002, 0.7811], ["C", "2a", 0.3708, 0.6732, 0.4426], ["C", "2a", 0.3905, 0.0477, 0.0007], ["C", "2a", 0.391, 0.4721, 0.9559], ["C", "2a", 0.3781, 0.3977, 0.1218], ["C", "2a", 0.4813, 0.8147, 0.2393], ["C", "2a", 0.4753, 0.2541, 0.5922], ["H", "2a", -0.0328, 0.685, 0.0249], ["H", "2a", 0.0245, 0.5911, 0.6609], ["H", "2a", 0.1001, 0.9804, 0.2369], ["H", "2a", 0.0476, 0.5852, 0.3294], ["H", "2a", 0.1783, 0.9929, 0.4803], ["H", "2a", 0.2349, 0.8261, 0.9664], ["H", "2a", 0.2317, -0.0031, 0.9564], ["H", "2a", 0.2061, 0.3606, 0.0982], ["H", "2a", 0.2487, 0.5343, 0.9307], ["H", "2a", 0.3916, 0.1079, 0.8884], ["H", "2a", 0.3866, 0.1008, 0.1203], ["H", "2a", 0.4134, 0.6304, 0.5764], ["H", "2a", 0.4125, 0.4538, 0.2441], ["H", "2a", 0.4965, 0.8267, 0.8461], ["O", "2a", 0.0603, 0.8553, 0.6643], ["O", "2a", 0.2771, 0.271, 0.4533]], "relaxed_in": "r²SCAN+rVV10", "before_relaxation": {"source": "a measured one from the Crystallography Open Database", "space_group": "P2_1", "cell": {"a": 6.475, "b": 11.613, "c": 7.745, "beta": 109.3}, "sites": [["C", "2a", 0.015, 0, 0.3607], ["C", "2a", 0.1299, 0.3551, 0.4729], ["C", "2a", 0.1325, 0.7246, 0.1243], ["C", "2a", 0.1701, 0.4217, 0.6405], ["C", "2a", 0.1797, 0.6679, 0.2902], ["C", "2a", 0.2775, 0.8029, 0.0975], ["C", "2a", 0.361, 0.4104, 0.7819], ["C", "2a", 0.3724, 0.6886, 0.4259], ["C", "2a", 0.3939, 0.0598, 0.0078], ["C", "2a", 0.4032, 0.4829, 0.9538], ["C", "2a", 0.4061, 0.4109, 0.1202], ["C", "2a", 0.4767, 0.8279, 0.2342], ["C", "2a", 0.4808, 0.2667, 0.6023], ["H", "2a", 0.0019, 0.7096, 0.0308], ["H", "2a", 0.0315, 0.5787, 0.6423], ["H", "2a", 0.0576, 0.9846, 0.2554], ["H", "2a", 0.0801, 0.6158, 0.3087], ["H", "2a", 0.1372, 0.9869, 0.4698], ["H", "2a", 0.2427, 0.8405, 0.9855], ["H", "2a", 0.2644, 0.0133, 0.9644], ["H", "2a", 0.2681, 0.3723, 0.0952], ["H", "2a", 0.2781, 0.5351, 0.9297], ["H", "2a", 0.3933, 0.1159, 0.9167], ["H", "2a", 0.3971, 0.0982, 0.1184], ["H", "2a", 0.4051, 0.6503, 0.5372], ["H", "2a", 0.4305, 0.4604, 0.2244], ["H", "2a", 0.4787, 0.8549, 0.8546], ["O", "2a", 0.0318, 0.8608, 0.6591], ["O", "2a", 0.2884, 0.2807, 0.4611]]}}, "measured": ["Measured at an unlisted temperature: a = 6.475 Å, b = 11.613 Å, c = 7.745 Å and β = 109.30° (Journal of the American Chemical Society, 2011; COD 4106460). The relaxed volume is 9.1% smaller. In the measured cell, the relaxed fractional coordinates put every atom but H within 0.21 Å of its measured place, and every H within 0.41 Å. A measured place of H is often rough, above all where it was found with X-rays, which hardly see H and put it too near the atom that it is bonded to."], "notes_on_the_results": {"notes": ["DFT reaches this structure both by itself and after a learned potential has taken the relaxation's first steps. No distortion of lower symmetry was looked for, except any that an order of spins or orbitals brings, so the crystal may be unstable against one.", "Its volume ends 9% smaller and its cell's a ends 6% shorter than in the measured structure from which it began. The calculation leaves out thermal and zero-point expansion.", "The strongest bonds, judged by their lengths, form separate C₁₃H₁₄O₂ groups, and the shortest contact between those is H–O at 2.24 Å. Between atoms other than H it is C–O at 3.10 Å.", "No moments survive from a start with parallel spins.", "The band gap is direct, at the zone-boundary point k = (0, 0, 0.5). Here k is in the reciprocal axes of the conventional cell."]}, "run_times": {"relaxation_and_ground_state": ["The learned potential PET-MAD, first guess at the structure, which DFT may not use (58 atoms): 36 s on 4 vCPUs (Intel Xeon).", "r²SCAN+rVV10 single point, 2 runs (58 atoms, 20 k-points, spin-polarised): 17 to 22 s each on 16 vCPUs (AMD EPYC).", "r²SCAN+rVV10 relaxation, 5 runs (58 atoms): from 10 s (12 k-points, 2 steps) to 37 s (20 k-points, 13 steps) on 16 vCPUs (AMD EPYC), summing to 1.9 min.", "r²SCAN+rVV10 single point with band energies, 2 runs (58 atoms, 24 k-points): 28 s (bands at 73 k-points) and 28 s (bands at 33 k-points) on 16 vCPUs.", "Together these used 58 vCPU-minutes."]}}